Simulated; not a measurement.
{"formula": "HfZrFe2", "space_group": "P4/mmm", "property": "relaxed structure and formation energy", "method": {"name": "r²SCAN", "program": "dft", "known_error": "On magnetic metals in our tests, it missed measured formation enthalpies by 0.08 eV per atom and volumes by 2% on average. Its competing phases and elements may have used any of our builds. Put on one zero, their energies agreed within 0.13 meV per atom in nine of ten, but about one magnetic run in fifty ended in another state."}, "notes": ["A learned potential took the relaxation's first steps, and DFT finished it. No distortion of lower symmetry was looked for, except any that an order of spins or orbitals brings, so the crystal may be unstable against one.", "The values with spin–orbit coupling rest on a further run, with no atom moved and the spins started along c. All the others leave it out.", "The hull is built from a list of measured and predicted phases of these elements, in the same method. Most of those were relaxed by a learned potential and then loosely by DFT, which in a few left the potential's cell as it was.", "In our tests the cohesive energies of 22 transition metals missed by 0.4 eV per atom on average, and a compound carries its elements' errors in proportion.", "The states at the Fermi level are averaged over about 0.1 eV.", "The formation energy is relative to hcp Hf, ω-Zr (lower in r²SCAN than its usual form) and ferromagnetic bcc Fe.", "r²SCAN puts the magnetic metals Cr, Fe and Co too low in energy beside many of their compounds, so one that has been made can seem unstable, most of all where that element is among its competing phases. In our tests, the formation energies of CoSb, Co₂P, Zr₂Co, HfCo₂, FeGe, FeSi and Cr₃Si lay about 0.1 to 0.2 eV per atom above measured ones, but those of Pt's alloys with Cr or Fe (CrPt₃, FePt, FePt₃ and Fe₃Pt) lay about as far below.", "r²SCAN can give a metal moments that are too large, or that the real one lacks, and can choose the wrong order."], "caution": "Some of these results are doubtful; see the notes after them.", "values": {"formation_energy_eV_per_atom": -0.074, "energy_above_hull_meV_per_atom": 117, "cohesive_energy_eV_per_atom": 5.42, "band_gap_eV": 0.0, "states_at_fermi_level_per_eV_per_atom": 0.37, "unenhanced_sommerfeld_coefficient_mJ_per_K2_per_mol_of_atoms": 0.87, "density_g_per_cm3": 10.04, "volume_Å3_per_atom": 15.77, "magnetic_order": "antiferromagnetic", "kind_of_order_is_decided_in_this_method": true, "net_moment_μB_per_formula_unit": 0.0, "formation_energy_with_spin_orbit_eV_per_atom": -0.082, "band_gap_with_spin_orbit_eV": 0.0, "states_at_fermi_level_with_spin_orbit_per_eV_per_atom": 0.37, "dimensions_of_bonding": 3, "is_polar": false, "nearest_neighbours_Å": {"Hf–Fe": 2.74, "Zr–Fe": 2.74}, "neighbours": {"Hf": "8 Fe at 2.74 Å, 2 Hf at 3.13 Å and 4 Zr at 3.18 Å", "Zr": "8 Fe at 2.74 Å, 2 Zr at 3.13 Å and 4 Hf at 3.18 Å", "Fe": "4 Hf at 2.74 Å, 4 Zr at 2.74 Å and 6 Fe (2 at 3.13 and 4 at 3.18 Å)"}, "lowest_mixture_of_other_formulas": [{"formula": "HfFe2", "space_group": "Fd-3m", "share_of_atoms": 0.75, "formation_energy_eV_per_atom": -0.256, "structure_is_from": "the Materials Project"}, {"formula": "Zr", "share_of_atoms": 0.25}], "energy_above_that_mixture_meV_per_atom": 117}, "structure": {"cell": {"a": 4.49, "c": 3.128}, "sites": [["Hf", "1a", 0, 0, 0], ["Zr", "1c", 0.5, 0.5, 0], ["Fe", "2e", 0, 0.5, 0.5]], "relaxed_in": "r²SCAN", "before_relaxation": {"source": "a calculated one from the Alexandria database", "space_group": "P4/mmm", "cell": {"a": 4.464, "c": 3.147}, "sites": [["Hf", "1a", 0, 0, 0], ["Zr", "1c", 0.5, 0.5, 0], ["Fe", "2e", 0, 0.5, 0.5]]}}, "notes_on_the_results": {"notes": ["Another structure of this formula, one from the Materials Project in space group Fm-3m, is level with the crystal, and has nearly the same volume."]}, "run_times": {"relaxation_and_ground_state": ["The learned potential PET-OMat, first guess at the structure, which DFT may not use (4 atoms): 10 s on 4 vCPUs (AMD EPYC).", "r²SCAN single point, 2 runs (4 atoms, spin-polarised): 13 s (144 k-points) and 16 s (432 k-points, light settings) on 4 vCPUs (AMD EPYC).", "r²SCAN relaxation, 3 runs (4 atoms, spin-polarised): from 18 s (588 k-points, 6 steps) to 26 s (504 k-points, 7 steps) on 4 vCPUs, summing to 65 s.", "r²SCAN relaxation, 6 runs (spin-polarised): from 13 s (8 atoms, 256 k-points, 6 steps) to 28 s (4 atoms, 3,328 k-points, 5 steps) on 16 vCPUs (AMD EPYC), summing to 2.0 min.", "r²SCAN single point, 15 runs: from 5 s (4 atoms, 504 k-points, light settings) to 52 s (8 atoms, 720 k-points, spin-polarised) on 4 vCPUs, summing to 4.2 min.", "r²SCAN single point (8 atoms, 720 k-points, spin-polarised): 18 s on 16 vCPUs (AMD EPYC).", "r²SCAN single point with band energies (8 atoms, 720 k-points, bands at 186 k-points, spin-polarised): 20 s on 16 vCPUs (AMD EPYC).", "r²SCAN single point with density of states (8 atoms, 245 k-points, 1,960-point k-mesh for the density of states, spin-polarised): 11 s on 16 vCPUs (AMD EPYC).", "r²SCAN+SOC single point with density of states (8 atoms, 245 k-points, 1,960-point k-mesh for the density of states): 35 s on 16 vCPUs (AMD EPYC).", "Together these used 78 vCPU-minutes."]}}